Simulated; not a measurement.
{"material": "amorphous Hf₆₃La₃₂Ta₅ oxide", "family": "amorphous high-κ oxides", "design": {"base": "Hf", "second": "Ta", "second_percent": 5, "third": "La", "third_percent": 32, "fourth": null, "fourth_percent": 0, "nitrogen": 0}, "nominal_atomic_percent": {"Hf": 21.99, "La": 11.17, "O": 65.1, "Ta": 1.75}, "method": "One cell of this glass, which learned potentials quenched from the melt and DFT then relaxed. One cell's values scatter about the glass's. Springs kept the hot anions from pairing. So fast a quench leaves more disorder than a real glass has, and the composition may really crystallise or unmix. VASP then calculated the cells in r²SCAN+rVV10 at one k-point, without spin. A cell counts as relaxed if no force is over 0.15 eV/Å. A learned potential proposes how the ions follow a strain or a field, and directions in which it slides are pinned. That can leave one cell's modulus a fifth too high. The moduli are Voigt's averages, an upper bound. Neighbours are counted within 1.32 times the cation's usual distance to its three nearest anions, and their means are over the cations. The mean bond length averages each kind of bond's median. The formation energy is from the elements' crystals and molecules, whose runs had their own cutoff and k-meshes, with no correction. The electrons' responses are plain r²SCAN's. The spectrum is of independent electrons on a finer mesh, with the empty bands raised by HSE06's shift. Tauc's line is fitted where α is 30,000 to 200,000 per cm, and no gap is given where it ends well below the cells' lowest transitions. The index is at 633 nm, from ε∞ in a finite field, with that spectrum's dispersion.", "check_against_measurements": {"summary": "Against measurements on dense films and bulk glasses of oxides and oxynitrides, this method's mean error, and its root-mean-square error in a change, were: density 1% low and 5% (45 cases); Young's modulus 18% low and 21% (29 cases); index 1% high and 3% (34 cases); dielectric constant κ 3% low and 37% (76 cases); Tauc gap 13% low and 23% (31 cases, and 1 with no value). Over amorphous materials of all sorts, they were 1% high and 2% for 50 bond lengths, and 1% high and 13% for 53 coordination numbers. No formation energy or thermal conductivity was compared.", "properties": {"density": {"bar": "met", "least_change_taken_as_resolved": "12%"}, "Young's modulus": {"bar": "missed, with an error in a change of 21% (23% among films), against a bar of 11% and 64% for predicting no change", "least_change_taken_as_resolved": "26%"}, "refractive index": {"bar": "missed, with an error in a change of 4.1% among films, against a bar of 3.5% and 19% for predicting no change", "least_change_taken_as_resolved": "7%"}, "dielectric constant κ": {"bar": "missed, with an error in a change of 37% (45% among films), against a bar of 15% and 90% for predicting no change", "least_change_taken_as_resolved": "57%"}, "Tauc gap": {"bar": "missed, with an error in a change of 23%, against a bar of 9% and 39% for predicting no change", "least_change_taken_as_resolved": "26%"}, "mean bond length": {"bar": "missed, with an error in a change of 2.7% among films, against a bar of 2% and 22% for predicting no change", "least_change_taken_as_resolved": "4%"}, "mean coordination number": {"bar": "missed, with an error in a change of 13% (15% among films), against a bar of 10% and 69% for predicting no change", "least_change_taken_as_resolved": "17%"}}}, "known_limit": "In the comparison with measurements, five of nine films with much La or Zr had a calculated κ of 1.6 to 1.8 times the measured one, though two of LaLuO₃ had a third too little. So a rise in κ that comes from adding either may not be real.", "atoms_in_the_cell": {"Hf": 22, "La": 11, "O": 63, "Ta": 1}, "density_g_per_cm3": 8.189, "youngs_modulus_gpa": 125.483, "mean_coordination": 6.441, "mean_bond_length_angstrom": 2.233, "formation_energy_ev_per_atom": -3.763, "static_dielectric_constant": 19.904, "refractive_index": 2.064, "tauc_gap_ev": 5.428, "bulk_modulus_gpa": 115.425, "shear_modulus_gpa": 47.574, "electronic_dielectric_constant": 4.139, "hse06_gap_between_levels_at_gamma_ev": 5.258, "failures": [], "structure_from_the_learned_potential": {"cubic_cell_side_angstrom": 11.098, "positions_angstrom": {"Hf": [[1.874, 2.735, 0.03], [7.659, 4.192, 7.898], [9.185, 8.744, 4.044], [2.034, 7.801, 6.887], [0.292, 10.232, 0.485], [7.136, 3.813, 0.833], [6.462, 6.161, 9.891], [5.226, 8.121, 7.822], [8.599, 7.454, 6.879], [3.663, 0.165, 2.18], [10.27, 10.211, 7.554], [4.769, 4.889, 6.382], [5.887, 8.59, 4.147], [10.834, 4.988, 8.549], [8.13, 0.316, 2.45], [9.681, 6.869, 0.827], [6.102, 0.723, 0.05], [8.351, 9.528, 10.139], [6.696, 0.339, 7.807], [10.505, 3.598, 2.609], [3.755, 10.569, 5.875], [4.843, 2.791, 8.963]], "La": [[9.717, 1.822, 10.252], [5.367, 8.303, 0.979], [1.973, 7.923, 3.108], [0.652, 11.044, 4.118], [2.909, 10.69, 9.479], [1.669, 2.404, 7.366], [5.535, 2.173, 4.258], [9.291, 1.962, 5.587], [7.627, 5.562, 3.802], [1.857, 6.733, 10.636], [4.073, 4.921, 2.124]], "O": [[9.189, 5.657, 7.533], [4.412, 10.537, 0.36], [5.659, 6.907, 3.154], [9.05, 8.619, 8.435], [3.413, 0.638, 4.22], [2.979, 2.217, 9.476], [5.145, 0.754, 9.236], [7.758, 1.772, 3.829], [4.869, 7.442, 9.753], [2.339, 9.211, 5.263], [0.444, 6.963, 1.42], [3.389, 7.068, 1.405], [6.771, 4.484, 6.016], [7.344, 9.63, 3.303], [7.444, 7.665, 5.18], [3.849, 3.329, 7.159], [2.995, 1.974, 1.54], [9.845, 8.806, 0.277], [9.413, 10.836, 3.977], [7.179, 10.171, 0.716], [2.634, 4.558, 0.275], [6.487, 9.522, 8.553], [7.657, 7.551, 10.744], [10.927, 2.074, 3.768], [10.499, 5.911, 10.264], [6.231, 3.899, 2.609], [0.365, 4.255, 6.479], [8.763, 7.277, 2.607], [9.585, 9.074, 6.011], [1.758, 10.377, 2.031], [0.754, 4.885, 3.349], [9.549, 4.23, 4.42], [1.252, 6.295, 8.164], [5.863, 5.532, 0.574], [7.676, 0.451, 9.753], [10.113, 10.667, 9.597], [1.446, 6.662, 5.243], [1.051, 0.764, 10.663], [5.543, 0.566, 6.119], [9.86, 0.249, 1.342], [6.852, 6.804, 7.844], [5.566, 4.71, 8.564], [4.377, 9.385, 3.003], [8.88, 4.675, 1.659], [9.777, 6.73, 5.153], [3.437, 9.046, 7.836], [5.196, 9.056, 5.946], [0.6, 3.341, 9.31], [7.786, 4.524, 9.98], [0.788, 9.095, 7.662], [3.984, 6.671, 6.811], [9.34, 3.139, 8.029], [0.021, 2.99, 0.847], [7.822, 1.897, 0.912], [8.522, 0.28, 7.088], [0.039, 0.696, 6.495], [5.613, 2.786, 10.875], [2.824, 0.475, 7.239], [1.654, 9.072, 10.636], [4.293, 4.359, 4.554], [6.648, 2.422, 7.918], [5.655, 0.872, 2.199], [11.053, 8.885, 3.442]], "Ta": [[0.012, 5.4, 5.042]]}}, "structure_relaxed_by_dft": {"cubic_cell_side_angstrom": 11.044, "positions_angstrom": {"Hf": [[1.881, 2.689, 0.06], [7.614, 4.206, 7.834], [9.159, 8.748, 3.942], [2.034, 7.793, 6.881], [0.255, 10.111, 0.731], [7.075, 3.797, 0.82], [6.399, 6.117, 9.833], [5.236, 8.082, 7.773], [8.633, 7.437, 6.78], [3.686, 0.219, 2.219], [10.284, 10.146, 7.532], [4.721, 4.883, 6.37], [5.873, 8.568, 4.108], [10.762, 4.921, 8.481], [8.03, 0.387, 2.49], [9.551, 6.781, 0.798], [6.073, 0.702, 0.034], [8.336, 9.471, 10.074], [6.712, 0.327, 7.769], [10.475, 3.615, 2.599], [3.747, 10.511, 5.887], [4.82, 2.722, 8.898]], "La": [[9.703, 1.779, 10.245], [5.319, 8.255, 0.962], [1.93, 7.93, 3.052], [0.663, 11.022, 4.167], [2.788, 10.576, 9.485], [1.678, 2.383, 7.348], [5.488, 2.218, 4.324], [9.269, 1.971, 5.588], [7.588, 5.537, 3.773], [1.767, 6.657, 10.606], [4.009, 4.855, 2.128]], "O": [[9.185, 5.61, 7.356], [4.354, 10.53, 0.378], [5.619, 6.872, 3.172], [9.046, 8.58, 8.339], [3.413, 0.685, 4.26], [2.968, 2.155, 9.46], [5.128, 0.701, 9.169], [7.721, 1.857, 3.858], [4.831, 7.431, 9.698], [2.248, 9.223, 5.256], [0.355, 6.776, 1.453], [3.324, 7.025, 1.448], [6.7, 4.445, 5.948], [7.324, 9.607, 3.241], [7.46, 7.73, 5.149], [3.86, 3.259, 7.095], [3.054, 2.067, 1.608], [9.806, 8.719, 0.252], [9.333, 10.841, 4.025], [7.092, 10.059, 0.646], [2.607, 4.536, 0.244], [6.533, 9.447, 8.478], [7.63, 7.486, 10.654], [10.896, 2.079, 3.735], [10.378, 5.856, 10.17], [6.184, 3.882, 2.599], [0.404, 4.223, 6.444], [8.63, 7.281, 2.553], [9.802, 8.988, 5.905], [1.827, 10.402, 2.148], [0.838, 4.82, 3.371], [9.524, 4.228, 4.39], [1.208, 6.288, 8.11], [5.81, 5.522, 0.579], [7.652, 0.46, 9.701], [10.073, 10.621, 9.536], [1.428, 6.697, 5.214], [1.044, 0.706, 10.785], [5.55, 0.516, 6.089], [9.728, 0.255, 1.335], [6.853, 6.727, 7.773], [5.512, 4.672, 8.503], [4.354, 9.367, 3.006], [8.819, 4.674, 1.643], [9.745, 6.731, 4.988], [3.475, 9.05, 7.773], [5.151, 8.958, 5.894], [0.608, 3.3, 9.288], [7.729, 4.507, 9.916], [0.911, 9.125, 7.825], [3.918, 6.651, 6.825], [9.307, 3.153, 7.99], [0.031, 2.992, 0.851], [7.768, 1.901, 0.907], [8.528, 0.221, 7.029], [0.087, 0.709, 6.499], [5.573, 2.766, 10.806], [2.832, 0.479, 7.245], [1.639, 8.984, 10.805], [4.221, 4.357, 4.548], [6.648, 2.405, 7.851], [5.714, 0.842, 2.238], [10.903, 9.035, 2.967]], "Ta": [[0.039, 5.381, 5.013]]}}, "run_times": ["melt and quench on the learned potential PET-MAD-S 1.6 (with VASP's single points, to correct its pressure), 6 runs (97 to 103 atoms): 9,185 to 15,429 s each on 4 vCPUs (AMD EPYC).", "r²SCAN+rVV10 relaxation in VASP, 6 runs (97 to 103 atoms): 393 to 2,112 s each on 16 vCPUs (AMD EPYC, Intel Xeon).", "r²SCAN response to a field in VASP, 4 runs (97 to 103 atoms): 3,181 to 3,769 s each on 16 vCPUs (AMD EPYC).", "r²SCAN+rVV10 force constants in VASP, 4 runs (97 to 103 atoms): 990 to 1,818 s each on 16 vCPUs (AMD EPYC, Intel Xeon).", "r²SCAN+rVV10 elastic constants in VASP, 6 runs (97 to 103 atoms): 1,315 to 5,010 s each on 16 vCPUs (AMD EPYC, Intel Xeon).", "HSE06 levels in VASP, 4 runs (97 to 103 atoms): 567 to 866 s each on 16 vCPUs (AMD EPYC).", "r²SCAN optical spectrum in VASP, 4 runs (97 to 103 atoms): 940 to 1,742 s each on 16 vCPUs (AMD EPYC, Intel Xeon)."]}